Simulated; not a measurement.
{"film": "PtSi", "face": "PtSi(011)", "precursor": "Pt(CH3)2(cod)", "co_reactants": ["SiH3Cl"], "abbreviations": {"cod": "1,5-cyclooctadiene, C8H12"}, "about": "A calculated cycle of thermal atomic layer deposition (ALD), in growth on one face of the film itself, so it says nothing of nucleation on another material. Its values are calculated, and use a measurement only where they say so. The precursor and the process may never have been tried, and volatility wasn't calculated. * marks an adsorbed species, (g) a gas and (s) a solid. Formulas show which atoms are joined, and no multiple bonds.", "caveat": "In rev-vdW-DF2's tests of this slab with Cl, CO and an adatom, a finer k-mesh than the energies' moved an energy of adsorption by up to 0.02 eV (1.4%), and more held layers by 0.11 eV (9.7%), where the percentages are of those energies' mean size.", "series": ["Thermal ALD on PtSi(011) with SiH3Cl, in which the metal's precursor changes", "Thermal ALD on PtSi(011) from Pt(CH3)2(cod), in which the co-reactant changes", "Thermal ALD from Pt(CH3)2(cod) and SiH3Cl, in which the film or its face changes"], "conditions": "Pt(CH3)2(cod) at 10 Pa for 2 s, then SiH3Cl at 100 Pa for 10 s, each followed by 5 s in vacuum.", "method": {"slab": "The slab was cut from the crystal at rev-vdW-DF2's lattice (a = 5.657, b = 3.626, c = 5.967 Å), and is 8.2 Å thick, with its lowest 50% of atoms held and Si outermost. In rev-vdW-DF2 it had the lowest surface energy of 37 endings of 9 low-index faces that aren't polar, each in its smallest cell, at chemical potentials midway between those of the film's equilibria with its two neighbouring solids.", "dft": "Plane-wave PAW DFT in our DFT code. Each adsorbed fragment and each step was calculated alone on a slab about 11 to 14 Å wide. Learned potentials proposed poses and paths, and rev-vdW-DF2 gave the structures and the adsorbates' harmonic vibrations. r²SCAN+rVV10, optB88-vdW and RPBE are single points on those. optB88-vdW is close kin to rev-vdW-DF2, so their agreement shows little. RPBE has no dispersion, and can leave a molecule unbound on those structures, which acts as a false barrier to its landing, so its kinetics means little for bulky precursors.", "network": "The steps were listed by rule: the loss of each ligand, the scissions of small fragments, chosen transfers of H and of ligands, and the ways to volatile products. A step outside that list may be faster. A metal complex or silane that any of our cycles doses is taken only in the pose in which it lands, even where a step makes it on the face. Some have a form that is lower by 0.2 to about 2 eV, so such a step can be far too slow. A larger ligand breaks down only by the one or two routes that a rough search with the learned potential PET-MAD found easiest, and takes H in one order. That choice matters: for one Ru precursor, adding other cycles' carbon fragments cut the growth 7 to 600 times, and the precursor's own deposition thousands of times.", "rates": "Harmonic transition-state theory, on the adsorbates' own modes less a saddle's lowest, with those under 50 cm⁻¹ raised to that, and ideal gases with their full entropy. There's no tunnelling, and equivalent paths count once. Diffusion and a molecule's landing in its adsorbed state are assumed to have no barrier. An atom joins or leaves a solid, with no barrier, as a bare adatom. On a flat face a lone one usually lies well above the solid, so the last ligand may leave more easily at a real step or island. A metal atom can also do so with one of the face's O, as at a kink, and in a further run with one halogen. Either can give etching, which may or may not be real. Where DFT's layers of a compound film's own elements, or of Al or Zn, gather into islands, atoms also pass straight between those and the solids, which can speed etching as well as growth, though a step's values are a lone adatom's. Other atoms first have to leave theirs.", "simulation": "Our own mean-field rate equations, with 15 sites a nm² and nothing fitted to measurements, ran from the clean face for up to 100 cycles. Residues can go on building up for thousands, so even a growth that isn't marked as still changing may later fall, or stop. By-products never return, one with a metal, Si or B but no C or H leaves no faster than its vapour pressure in that functional allows (where it isn't also a reactant, and the calculated solids and 100 Pa of O2 can make it up; RPBE's is often many powers of ten above the others', and can give false etching), and the face keeps its structure. In a cycle, residues stay on top and block the face, and a solid that their chemical potentials favour is only noted. The precursor was also run by itself, on the steps that all its cycles on this face share, and once more with its metal's carbides, nitrides, oxides and phosphides free to grow and one atomic layer of the film within reach. Any carbon of its own can also become graphite, with no barrier, in a third such run, and in no other. In those three its own O, and its N except on a nitride, are crowded as its other fragments are. No other solid has a surface of its own, so the model can miss the growth of an oxide that ends a real window. The cycles ended sooner only where they repeated exactly, or were very slow to integrate. Any others are marked as still changing if their deposit varied by over 5% plus 0.005 atoms a nm² in the last 30, unless they swing. A swing's mean can depend on the time steps. The metal and each calculated compound of the film's two elements can grow, with no barrier to nucleation or to mixing, though a bare metal atom reaches a compound only through its pure solid, and one atomic layer of the earlier film can react in each cycle, or in the whole of a reactant's run by itself. Many windows rest on that depth. Pt2Si3 is left out, as it's unstable to PtSi and Si at 300 °C in all four functionals. Si or B that nothing takes up stays adsorbed, so its dose limits itself by assumption. Bare foreign adatoms that are under 1e-20 a site name no solid, unless the face also holds islands of them, or bare carbon chains. A gas whose solids weren't calculated is assumed to have another halide's vapour pressure: PtCl2 takes PtI2's. In rev-vdW-DF2 at 300 °C, 37 pairs of one metal's like chlorides, bromides and iodides, of which at least one was under 100 Pa, differed by a mean 0.8 powers of ten (6% of the free energy of vaporisation), and Mo's and Rh's fluorides by up to 4.", "crowding": "A fragment's binding weakens as in DFT's layers of it, or of one with the same two or more atoms other than H, and steeply beyond the densest, which a small cell can make too sharp for a large ligand. Any other, and NH3, is raised by the layer's spreading pressure times its van der Waals footprint, and if it's volatile by at most its binding. Any attraction in DFT's layers is left out, unless single atoms gather into islands. A gas with a calculated vapour pressure counts as volatile above 1e-4 Pa, a sharp switch that can itself start or stop the growth. Only this cycle's own layers lend their curves, so another cycle on this face may crowd the same fragment differently. A molecule that may lie on top of the layer takes almost no room, so one that evaporates slowly can pile up past a layer. A metal complex's saddle is raised as its reactants are, and any other by the mean of its two sides. There are no hydrogen bonds between unlike species, so NH3 and H2O are hindered too much. In 5678 of our rev-vdW-DF2 calculations of a fragment or a saddle in a layer of another, made after this rule was chosen, the mean rise was 0.52 eV, and 0.80 eV by this rule, whose mean error was 0.50 eV (77% of the rises' mean size). 40% of those layers were of O, CO, Cl or F, and 75% on pure metals. A full layer can jam, since a step's products need their whole size in it, which can give a false lack of growth. Growth can be very sensitive to those sizes: making one residue 7% smaller cut one cycle's a hundredfold, and giving fragments that differ only in H their own sizes, in place of one, moved some onsets by over 200 K, in several functionals alike. The model also assumes that H crowds only H, that bare metal atoms crowd only each other, that a co-reactant's own O, N, halogen, Si, B, Al or Zn species crowd only each other (but for O beside a halide or oxide precursor), and that all the rest crowd each other. In DFT's layers those groups do crowd each other. The assumption stands in for a real layer's defects and for reactions on top of it, so the groups' amounts can add up to more than a real face holds. One further run has a single group. Where a layer was calculated in two cells, and its lone fragment binds more strongly in the wider one than in the narrower, that gain is left out, as is any smaller repulsion."}, "checks_against_measurements": ["This model missed our pass mark against published processes (70% of each outcome right, and temperatures within 50 K, better than guessing their median and 75% in order). So did an earlier version, whose cases guided its changes. It ran at its own doses, on flat faces, and is fitted to no case, but wasn't built blind to any. Growth counted, self-limited or not, at any temperature that the paper tried, unless one foreign solid stayed favoured. The figures are rev-vdW-DF2's. Its new cases are too few for a pass. Of 6 processes that grew the metal, it grew it in 3, but all of those are just old cases with one more dose. In 6 that grew an oxide or a nitride, it grew no metal, but nothing else either. For 7 precursors, its temperatures of decomposition were a mean 219 K from the published ones (42% of the absolute temperature; +162 K with its sign), or 120 K (23%; +40 K) if their carbon can become graphite, against 85 K for guessing their median. Many of the published ones are only upper bounds, and one is disputed. On the old cases, which are no test of the changes, it grew the metal in 19 of the 24 that did (RPBE in 4, and rev-vdW-DF2 in 2 if every adsorbate crowds every other), and wrongly in 3 of the 11 that didn't. It was off by 78 K (16%; +58 K) in 18 lowest reported temperatures of growth, against 47 K for guessing, and by 267 K (50%; +255 K) in 8 of decomposition, or 126 K (24%; +37 K) with graphite, against 86 K. Temperatures outside 50 to 650 °C count as those ends, and without graphite 9 of the 15 precursors didn't decompose below 650 °C. Most of the processes that grew the metal burn the ligands of Ru, Rh or Ir, and none confirms the model's growth from a chloride, or of a silicide or an aluminide.", "Against the tabulated enthalpies of 26 whole reactions of 12 precursors (halides, carbonyls and RuO₄), for each molecule of precursor, the mean absolute error was 1.57 eV (47% of the mean size) in rev-vdW-DF2, 1.59 (47%) in r²SCAN+rVV10, 1.94 (57%) in optB88-vdW and 1.76 (52%) in RPBE. Every one was too far uphill in every method, so the methods' spread doesn't show this error. VASP repeated three of them in all but RPBE, and was a further 0.05 to 0.36 eV uphill (2% to 13% of the error). In rev-vdW-DF2, 93 differences between them of over 0.3 eV (5.1 on average) were 15% off, and 95% had the right sign. So rev-vdW-DF2 missed our pass mark (0.5 eV and 15%). For 3 that burn two precursors' ligands, the mean absolute error was 5.53 eV (8.9% of the mean size) in rev-vdW-DF2, 4.46 (7.1%) in r²SCAN+rVV10, 5.67 (9.1%) in optB88-vdW and 4.88 (7.8%) in RPBE. So rev-vdW-DF2 missed our pass mark (the same).", "Against 15 barriers of small molecules on Ru, Rh, Ir and NiAl, derived from measurements (three are those of functionals that match molecular beams, one of them RPBE), the mean absolute error was 0.41 eV (46% of the mean size) in rev-vdW-DF2, 0.50 (55%) in r²SCAN+rVV10, 0.35 (39%) in optB88-vdW and 0.16 (18%) in RPBE. On average rev-vdW-DF2 put the 7 from the gas 0.56 eV (77%) too low, the 5 splittings on the surface 0.29 eV (31%) too low and the 3 recombinations 0.28 eV (22%) too high. In rev-vdW-DF2, 29 differences between them of over 0.2 eV (0.87 on average) were 58% off, and 86% had the right sign. So rev-vdW-DF2 missed our pass mark (0.2 eV and 25%, with differences under 50% off and 85% right in sign). RPBE met it. Trends between faces are barely tested. No measured case had a halogen, a precursor or a large ligand, or was on Mo or a silicide.", "Against 9 binding energies of H, O and small molecules on Ru, Rh and Ir, derived from measurements, the mean absolute error was 0.33 eV (29% of the mean size) in rev-vdW-DF2, 0.49 (43%) in r²SCAN+rVV10, 0.33 (29%) in optB88-vdW and 0.29 (25%) in RPBE. In rev-vdW-DF2, all of them were too strong. RPBE's error is mostly that of NH₃ and two alkanes, which it binds too weakly or not at all. In rev-vdW-DF2, 7 differences between them of over 0.2 eV (0.61 on average) were 25% off, and 100% had the right sign. So rev-vdW-DF2 missed our pass mark (0.2 eV and 25%, with differences under 50% off and 85% right in sign). Trends between faces are barely tested. No measured case had a halogen, a precursor or a large ligand, or was on Mo or a compound."], "this_network": {"fragments": 78, "steps": {"with a saddle": 103, "with no saddle on their lowest proposed path": 3, "with an estimated top": 1, "dropped, since a fragment of theirs falls apart by itself": 1}, "layers": 13}, "how_steps_are_given": "Each functional's list is the reaction energy and the barrier (electronic, in eV), and log10 of the rate constant per second at 200, 300 and 400 °C. All are for the bare face, and count from reactants that lie apart, so crowding changes them. A rate is the constant times each reactant's coverage, and a landing's is for one site at its dose's pressure. The bonds and the prefactor are rev-vdW-DF2's, and the prefactor goes with the electronic barrier at 300 °C. The lists of fastest steps rank only scissions, chosen transfers and desorption, and not additions or most other reverse steps, which may be faster.", "cycle": {"simulation": "rev-vdW-DF2's at 625 °C", "outcome": "self-limited growth, with solid SiC favoured", "its mean cycle's balance for each Pt atom, to two figures, without traces but with side reactions, which an endless supply of gas can make huge": "Pt(CH3)2(cod)(g) + 2 SiH3Cl(g) → PtSi(s) + 0.98 SiCl2(g) + 0.48 C2H4(g) + 4 C2H2(g) + 5.5 H2(g) + CH3(g)", "route": "One closed route along that cycle's net flows, for one unit of PtSi. Others run beside it, so its net reaction needn't be the balance.", "net": {"reaction": "Pt(CH3)2(cod)(g) + 2 SiH3Cl(g) → PtSi(s) + SiCl2(g) + 4 C2H2(g) + 5 H2(g) + 2 CH3(g)", "electronic energy, and free energy at 200, 300 and 400 °C with each gas at 1 bar, in eV": {"rev-vdW-DF2": [12.83, 5.21, 3.87, 2.51], "r²SCAN+rVV10": [13.41, 5.79, 4.45, 3.1], "optB88-vdW": [12.64, 5.02, 3.68, 2.33], "RPBE": [11.63, 4.01, 2.67, 1.32]}, "agreement": "The functionals agree on the sign at 300 °C, where they differ by up to 1.78 eV, or 49% of its mean size.", "by_other_methods": {"about": "Enthalpy at 298 K, partly from measurement. The gases and the solid's free atoms are in each method, in Gaussians, with rev-vdW-DF2's vibrations. The atoms condense by their elements' measured enthalpies of sublimation (CRC Handbook, 2000), and a compound forms from its elements in rev-vdW-DF2. It has no spin–orbit coupling, whose lowering of a heavy atom would put deposition further downhill. No rate or simulation uses it. Against the tabulated enthalpies of 12 reductions of gaseous halides and oxides by H₂, the mean absolute error was 0.46 eV (20% of the mean size) in ωB97M-V, 0.55 (23%) in ωB97M(2) and 0.35 (15%) in CCSD(T). So ωB97M-V missed our pass mark (0.5 eV and 15%). On the 26 reactions by which the slabs' methods were checked, the mean absolute error was 0.72 eV (21% of the mean size) in ωB97M-V, 0.85 (25%) in ωB97M(2) and 0.32 (9.4%) in CCSD(T). On the 3 that burn ligands, the mean absolute error was 1.68 eV (2.7% of the mean size) in ωB97M-V, 1.68 (2.7%) in ωB97M(2) and 0.32 (2.1%) in CCSD(T) (on the 1 that gave a value). No scored case had Rh or Ir.", "enthalpy_at_25_°C_eV": {"CCSD(T)": 11.06, "ωB97M-V": 11.13, "ωB97M(2)": 11.61}}}, "doses": [{"dose": "Pt(CH3)2(cod)", "sum": "Pt(CH3)2(cod)(g) + Si* → PtSi(s) + CH2CCHCHCHCHCC* + 3 H2(g) + 2 CH3(g)", "steps": [{"step": "Pt(CH3)2(cod)(g) → Pt(CH3)2(cod)*", "rev-vdW-DF2": [-2.03, 0.0, 3.6, 3.6, 3.6], "r²SCAN+rVV10": [-2.5, 0.0, 3.6, 3.6, 3.6], "optB88-vdW": [-2.13, 0.0, 3.6, 3.6, 3.6], "RPBE": [-0.22, 0.0, -0.1, -0.3, -0.5]}, {"step": "Pt(CH3)2(cod)* → Pt(CH3)(cod)* + CH3*, with no saddle by assumption", "note": "Many starts of Pt(CH3)2(cod)* fell apart as they relaxed on the learned potential PET-MAD, so the simulation lets it split and rejoin with no saddle, beside any path that has one. DFT didn't test that.", "reaction_energy_eV": {"rev-vdW-DF2": -1.43, "r²SCAN+rVV10": -1.63, "optB88-vdW": -1.37, "RPBE": -1.61}}, {"step": "Pt(CH3)(cod)* → Pt(cod)* + CH3*", "rev-vdW-DF2": [-1.39, 0.36, 8.8, 9.4, 9.8], "r²SCAN+rVV10": [-1.54, 0.34, 8.9, 9.5, 9.9], "optB88-vdW": [-1.31, 0.41, 8.2, 9.0, 9.5], "RPBE": [-1.76, 0.41, 8.2, 8.9, 9.4], "bonds_at_the_saddle": "Pt–C 2.40 Å", "log10_prefactor": 12.5}, {"step": "Pt(cod)* → Pt(cyclo[CH2CH2CHCHCH2CHCHCH])* + H*", "rev-vdW-DF2": [-0.63, 1.13, 2.1, 3.9, 5.1], "r²SCAN+rVV10": [-0.8, 1.22, 1.1, 3.0, 4.4], "optB88-vdW": [-0.61, 1.12, 2.2, 3.9, 5.2], "RPBE": [-0.06, 1.61, -3.0, -0.3, 1.6], "bonds_at_the_saddle": "C–H 1.59 Å", "log10_prefactor": 13.8}, {"step": "Pt(cyclo[CH2CH2CHCHCH2CHCHCH])* → Pt* + cyclo[CH2CH2CHCHCH2CHCHCH]*", "note": "Its lowest proposed path only rose, with no saddle, so the barrier is a lower bound for that path.", "rev-vdW-DF2": [0.73, 1.35, 0.6, 2.9, 4.6], "r²SCAN+rVV10": [0.76, 1.38, 0.2, 2.6, 4.3], "optB88-vdW": [0.65, 1.27, 1.4, 3.6, 5.1], "RPBE": [0.81, 1.11, 3.1, 5.0, 6.3], "log10_prefactor": 14.7}, {"step": "cyclo[CH2CH2CHCHCH2CHCHCH]* → cyclo[CH2CHCHCHCH2CHCHCH]* + H*", "rev-vdW-DF2": [-0.27, 0.88, 6.3, 7.7, 8.7], "r²SCAN+rVV10": [-0.4, 0.92, 5.9, 7.4, 8.4], "optB88-vdW": [-0.31, 0.89, 6.2, 7.6, 8.6], "RPBE": [-0.41, 0.8, 7.2, 8.5, 9.4], "bonds_at_the_saddle": "C–H 1.44 Å", "log10_prefactor": 15.5}, {"step": "cyclo[CH2CHCHCHCH2CHCHCH]* → cyclo[CH2CHCHCHCHCHCHCH]* + H*", "rev-vdW-DF2": [0.1, 0.84, 5.3, 6.6, 7.5], "r²SCAN+rVV10": [0.05, 0.85, 5.2, 6.5, 7.4], "optB88-vdW": [0.13, 0.85, 5.2, 6.5, 7.4], "RPBE": [0.16, 0.74, 6.3, 7.4, 8.2], "bonds_at_the_saddle": "C–H 1.49 Å", "log10_prefactor": 14.0}, {"step": "cyclo[CH2CHCHCHCHCHCHCH]* → cyclo[CCH2CHCHCHCHCHCH]* + H*", "rev-vdW-DF2": [-0.25, 1.1, 3.6, 5.4, 6.7], "r²SCAN+rVV10": [-0.38, 1.17, 2.9, 4.8, 6.2], "optB88-vdW": [-0.32, 1.11, 3.5, 5.3, 6.6], "RPBE": [-0.68, 0.7, 7.9, 8.9, 9.7], "bonds_at_the_saddle": "C–H 1.50 Å", "log10_prefactor": 15.1}, {"step": "cyclo[CCH2CHCHCHCHCHCH]* → cyclo[CCH2CCHCHCHCHCH]* + H*", "rev-vdW-DF2": [0.36, 1.55, -1.9, 0.7, 2.6], "r²SCAN+rVV10": [0.29, 1.66, -3.1, -0.3, 1.7], "optB88-vdW": [0.35, 1.61, -2.6, 0.2, 2.1], "RPBE": [0.27, 1.51, -1.5, 1.0, 2.8], "bonds_at_the_saddle": "C–H 1.76 Å", "log10_prefactor": 14.3}, {"step": "cyclo[CCH2CCHCHCHCHCH]* → cyclo[CCCH2CCHCHCHCH]* + H*", "rev-vdW-DF2": [0.42, 1.26, 1.2, 3.3, 4.7], "r²SCAN+rVV10": [0.32, 1.27, 1.0, 3.1, 4.6], "optB88-vdW": [0.46, 1.28, 1.0, 3.1, 4.6], "RPBE": [0.84, 1.5, -1.4, 1.1, 2.9], "bonds_at_the_saddle": "C–H 1.70 Å", "log10_prefactor": 14.3}, {"step": "cyclo[CCCH2CCHCHCHCH]* → CH2CCHCHCHCHCC*", "rev-vdW-DF2": [-0.33, 0.55, 8.6, 9.6, 10.3], "r²SCAN+rVV10": [-0.47, 0.56, 8.5, 9.5, 10.3], "optB88-vdW": [-0.41, 0.45, 9.6, 10.5, 11.1], "RPBE": [-0.84, 0.04, 13.0, 13.1, 13.1], "bonds_at_the_saddle": "C–C 2.19 Å", "log10_prefactor": 14.4}, {"step": "CH3* → CH3(g)", "times": "2", "rev-vdW-DF2": [3.03, 3.03, -14.7, -9.3, -5.6], "r²SCAN+rVV10": [3.08, 3.08, -15.2, -9.8, -6.0], "optB88-vdW": [2.99, 2.99, -14.3, -9.0, -5.3], "RPBE": [2.65, 2.65, -10.7, -6.0, -2.8], "log10_prefactor": 17.3}, {"step": "2 H* → H2*", "times": "3", "rev-vdW-DF2": [1.23, 1.66, -3.5, -0.6, 1.4], "r²SCAN+rVV10": [1.59, 1.9, -6.1, -2.7, -0.3], "optB88-vdW": [1.2, 1.7, -4.0, -1.0, 1.1], "RPBE": [1.2, 1.7, -3.9, -0.9, 1.2], "bonds_at_the_saddle": "H–H 0.98 Å", "log10_prefactor": 14.0}, {"step": "H2* → H2(g)", "times": "3", "rev-vdW-DF2": [0.05, 0.05, 11.8, 11.7, 11.6], "r²SCAN+rVV10": [0.05, 0.05, 11.8, 11.8, 11.7], "optB88-vdW": [0.07, 0.07, 11.6, 11.5, 11.5], "RPBE": [-0.01, 0.0, 12.4, 12.3, 12.1], "log10_prefactor": 12.2}, {"step": "Pt* → Pt(s)", "reaction_energy_eV": {"rev-vdW-DF2": -0.51, "r²SCAN+rVV10": -0.51, "optB88-vdW": -0.49, "RPBE": -0.42}}, {"step": "Pt(s) + Si* → PtSi(s)", "reaction_energy_eV": {"rev-vdW-DF2": -1.54, "r²SCAN+rVV10": -1.6, "optB88-vdW": -1.52, "RPBE": -1.53}}]}, {"dose": "SiH3Cl", "sum": "CH2CCHCHCHCHCC* + 2 SiH3Cl(g) → SiCl2(g) + 4 C2H2(g) + 2 H2(g) + Si*", "steps": [{"step": "CH2CCHCHCHCHCC* → CH2CCHCH* + CHCHCC*", "rev-vdW-DF2": [-0.12, 2.01, -8.5, -4.9, -2.4], "r²SCAN+rVV10": [-0.32, 2.06, -9.0, -5.3, -2.7], "optB88-vdW": [-0.15, 2.09, -9.4, -5.6, -2.9], "RPBE": [-0.18, 2.44, -13.1, -8.7, -5.6], "bonds_at_the_saddle": "C–C 2.08 Å", "log10_prefactor": 12.8}, {"step": "CH2CCHCH* → CH2CCHC* + H*", "rev-vdW-DF2": [1.14, 2.3, -10.0, -5.9, -3.1], "r²SCAN+rVV10": [1.11, 2.42, -11.3, -7.0, -4.0], "optB88-vdW": [1.2, 2.39, -11.0, -6.8, -3.8], "RPBE": [1.23, 2.48, -11.9, -7.5, -4.4], "bonds_at_the_saddle": "C–H 1.74 Å", "log10_prefactor": 14.3}, {"step": "CH2CCHC* → CH2C* + CHC*", "rev-vdW-DF2": [0.94, 1.81, -3.8, -0.5, 1.8], "r²SCAN+rVV10": [0.91, 1.85, -4.3, -0.9, 1.4], "optB88-vdW": [0.8, 1.68, -2.4, 0.6, 2.7], "RPBE": [0.66, 1.68, -2.4, 0.6, 2.7], "bonds_at_the_saddle": "C–C 2.40 Å", "log10_prefactor": 15.3}, {"step": "CHCHCC* → CCHCC* + H*", "rev-vdW-DF2": [0.73, 1.8, -4.8, -1.7, 0.5], "r²SCAN+rVV10": [0.71, 1.91, -5.8, -2.6, -0.3], "optB88-vdW": [0.75, 1.89, -5.7, -2.5, -0.2], "RPBE": [0.99, 2.1, -7.9, -4.3, -1.7], "bonds_at_the_saddle": "C–H 1.48 Å", "log10_prefactor": 14.2}, {"step": "CCHCC* → CHC* + C2*", "rev-vdW-DF2": [1.48, 2.1, -8.1, -4.3, -1.6], "r²SCAN+rVV10": [1.42, 2.14, -8.6, -4.7, -2.0], "optB88-vdW": [1.41, 2.08, -7.9, -4.2, -1.5], "RPBE": [1.15, 2.03, -7.3, -3.7, -1.1], "bonds_at_the_saddle": "C–C 2.15 Å", "log10_prefactor": 14.2}, {"step": "SiH3Cl(g) → SiH3Cl*", "times": "2", "rev-vdW-DF2": [-0.32, 0.0, 5.0, 5.0, 4.9], "r²SCAN+rVV10": [-0.35, 0.0, 5.0, 5.0, 4.9], "optB88-vdW": [-0.4, 0.0, 5.0, 5.0, 4.9], "RPBE": [0.19, 0.19, 0.5, 1.1, 1.6]}, {"step": "SiH3Cl* → SiH2Cl* + H*", "times": "2", "rev-vdW-DF2": [-1.31, 0.33, 8.6, 9.1, 9.5], "r²SCAN+rVV10": [-1.59, 0.29, 9.1, 9.5, 9.8], "optB88-vdW": [-1.24, 0.4, 7.9, 8.5, 8.9], "RPBE": [-1.35, 0.37, 8.2, 8.8, 9.2], "bonds_at_the_saddle": "Si–H 1.63 Å", "log10_prefactor": 12.0}, {"step": "SiH2Cl* → SiHCl* + H*", "times": "2", "rev-vdW-DF2": [-0.33, 0.5, 7.1, 8.0, 8.6], "r²SCAN+rVV10": [-0.35, 0.54, 6.7, 7.6, 8.3], "optB88-vdW": [-0.27, 0.58, 6.3, 7.3, 8.0], "RPBE": [-0.17, 0.69, 5.1, 6.3, 7.2], "bonds_at_the_saddle": "Si–H 2.02 Å", "log10_prefactor": 12.4}, {"step": "SiHCl* → SiCl* + H*", "times": "2", "rev-vdW-DF2": [-0.47, 0.46, 8.9, 9.7, 10.3], "r²SCAN+rVV10": [-0.59, 0.41, 9.5, 10.2, 10.7], "optB88-vdW": [-0.42, 0.52, 8.3, 9.2, 9.8], "RPBE": [-0.47, 0.47, 8.9, 9.7, 10.2], "bonds_at_the_saddle": "Si–H 1.96 Å", "log10_prefactor": 13.8}, {"step": "CH2C* → CHC* + H*", "rev-vdW-DF2": [-0.18, 0.81, 6.2, 7.4, 8.3], "r²SCAN+rVV10": [-0.32, 0.79, 6.5, 7.7, 8.5], "optB88-vdW": [-0.2, 0.86, 5.7, 7.1, 8.0], "RPBE": [-0.2, 0.88, 5.5, 6.9, 7.8], "bonds_at_the_saddle": "C–H 1.35 Å", "log10_prefactor": 14.6}, {"step": "SiCl* → Cl* + Si*", "rev-vdW-DF2": [-0.25, 0.35, 8.9, 9.5, 10.0], "r²SCAN+rVV10": [-0.47, 0.43, 8.0, 8.8, 9.3], "optB88-vdW": [-0.22, 0.36, 8.8, 9.4, 9.9], "RPBE": [-0.34, 0.45, 7.8, 8.6, 9.2], "bonds_at_the_saddle": "Si–Cl 2.35 Å", "log10_prefactor": 12.6}, {"step": "SiCl* + Cl* → SiCl2*", "rev-vdW-DF2": [0.47, 0.84, 3.8, 5.4, 6.5], "r²SCAN+rVV10": [0.6, 0.95, 2.7, 4.4, 5.6], "optB88-vdW": [0.43, 0.85, 3.8, 5.3, 6.4], "RPBE": [0.52, 0.99, 2.2, 4.0, 5.3], "bonds_at_the_saddle": "Si–Cl 3.04 Å", "log10_prefactor": 12.8}, {"step": "SiCl2* → SiCl2(g)", "rev-vdW-DF2": [2.11, 2.11, -4.5, -0.8, 1.8], "r²SCAN+rVV10": [2.44, 2.44, -7.9, -3.6, -0.6], "optB88-vdW": [2.11, 2.11, -4.5, -0.8, 1.8], "RPBE": [1.39, 1.39, 3.2, 5.6, 7.2], "log10_prefactor": 17.8}, {"step": "C2* + H* → CHC*", "rev-vdW-DF2": [-0.89, 1.09, 1.9, 3.9, 5.2], "r²SCAN+rVV10": [-0.77, 1.2, 0.7, 2.9, 4.4], "optB88-vdW": [-0.93, 1.13, 1.5, 3.5, 5.0], "RPBE": [-1.04, 1.15, 1.3, 3.3, 4.8], "bonds_at_the_saddle": "C–H 1.63 Å", "log10_prefactor": 13.4}, {"step": "CHC* + H* → C2H2*", "times": "4", "rev-vdW-DF2": [-0.66, 1.56, -2.9, -0.1, 1.8], "r²SCAN+rVV10": [-0.61, 1.77, -5.2, -2.0, 0.2], "optB88-vdW": [-0.59, 1.62, -3.5, -0.7, 1.3], "RPBE": [-0.55, 1.6, -3.3, -0.5, 1.5], "bonds_at_the_saddle": "C–H 1.37 Å", "log10_prefactor": 13.5}, {"step": "C2H2* → C2H2(g)", "times": "4", "rev-vdW-DF2": [2.28, 2.28, -6.7, -2.6, 0.3], "r²SCAN+rVV10": [2.59, 2.59, -10.0, -5.3, -2.1], "optB88-vdW": [2.25, 2.25, -6.4, -2.3, 0.5], "RPBE": [1.87, 1.87, -2.3, 1.0, 3.3], "log10_prefactor": 17.5}, {"step": "2 H* → H2*", "times": "2", "values": "as above"}, {"step": "H2* → H2(g)", "times": "2", "values": "as above"}]}]}, "competing_reactions": {"fastest_steps_of_each_reactant_and_ligand": {"Pt(CH3)2(cod)*": [{"step": "Pt(CH3)2(cod)* → Pt(CH3)(cod)* + CH3*, with no saddle by assumption", "values": "as above"}, {"step": "Pt(CH3)2(cod)* → Pt(CH3)(cod)* + CH3*", "note": "Its top is the highest of several saddles.", "rev-vdW-DF2": [-1.43, 0.39, 8.5, 9.2, 9.7], "r²SCAN+rVV10": [-1.63, 0.42, 8.1, 8.9, 9.5], "optB88-vdW": [-1.37, 0.44, 8.0, 8.8, 9.4], "RPBE": [-1.61, 0.42, 8.2, 8.9, 9.5], "bonds_at_the_saddle": "Pt–C 2.29 Å", "log10_prefactor": 12.7}, {"step": "Pt(CH3)2(cod)* → Pt(CH3)2* + cod*", "note": "Its top is the highest of several saddles.", "rev-vdW-DF2": [-0.9, 3.6, 5.5, 6.8], "r²SCAN+rVV10": [-1.0, 1.13, 2.4, 4.5, 6.0], "optB88-vdW": [-0.87, 1.02, 3.4, 5.4, 6.7], "RPBE": [-1.72, 7.3, 8.5, 9.4], "bonds_at_the_saddle": "Pt–C 2.30 Å", "log10_prefactor": 14.4}, {"step": "Pt(CH3)2(cod)* → Pt(CH3)2(cod)(g)", "rev-vdW-DF2": [2.03, 2.03, -2.5, 1.2, 3.7], "r²SCAN+rVV10": [2.5, 2.5, -7.5, -3.0, 0.2], "optB88-vdW": [2.13, 2.13, -3.6, 0.3, 2.9], "RPBE": [0.22, 0.22, 13.0, 13.1, 13.1], "log10_prefactor": 19.0}], "SiH3Cl*": [{"step": "SiH3Cl* → SiH3Cl(g)", "rev-vdW-DF2": [0.32, 0.32, 12.1, 12.5, 12.7], "r²SCAN+rVV10": [0.35, 0.35, 11.8, 12.2, 12.5], "optB88-vdW": [0.4, 0.4, 11.2, 11.8, 12.1], "RPBE": [-0.19, 0.0, 13.0, 13.1, 13.1], "log10_prefactor": 15.3}, {"step": "SiH3Cl* → SiH2Cl* + H*", "values": "as above"}, {"step": "SiH3Cl* → SiH3* + Cl*", "rev-vdW-DF2": [-1.37, 0.43, 7.3, 8.1, 8.6], "r²SCAN+rVV10": [-1.64, 0.42, 7.5, 8.2, 8.7], "optB88-vdW": [-1.31, 0.51, 6.5, 7.4, 8.0], "RPBE": [-1.38, 0.7, 4.5, 5.7, 6.6], "bonds_at_the_saddle": "Si–Cl 2.40 Å", "log10_prefactor": 11.9}], "CH3*": [{"step": "CH3* → CH2* + H*", "rev-vdW-DF2": [0.87, 1.88, -6.5, -3.2, -0.9], "r²SCAN+rVV10": [0.83, 2.0, -7.8, -4.3, -1.8], "optB88-vdW": [0.9, 1.95, -7.2, -3.8, -1.4], "RPBE": [1.0, 2.07, -8.6, -4.9, -2.3], "bonds_at_the_saddle": "C–H 1.79 Å", "log10_prefactor": 13.3}, {"step": "CH3* → CH3(g)", "values": "as above"}], "cod*": [{"step": "cod* → cyclo[CH2CH2CHCHCH2CHCHCH]* + H*", "rev-vdW-DF2": [-0.43, 1.09, 2.1, 3.9, 5.1], "r²SCAN+rVV10": [-0.61, 1.1, 2.0, 3.8, 5.1], "optB88-vdW": [-0.38, 1.22, 0.8, 2.8, 4.2], "RPBE": [0.26, 1.78, -5.1, -2.1, 0.0], "bonds_at_the_saddle": "C–H 1.44 Å", "log10_prefactor": 13.5}, {"step": "cod* → cod(g)", "rev-vdW-DF2": [1.95, 1.95, -1.8, 1.7, 4.1], "r²SCAN+rVV10": [2.31, 2.31, -5.6, -1.4, 1.4], "optB88-vdW": [1.98, 1.98, -2.1, 1.5, 3.9], "RPBE": [1.0, 1.0, 8.3, 10.0, 11.2], "log10_prefactor": 18.8}]}, "the_precursor_alone": {"about": "One dose and purge of the precursor on the clean face at 400 °C, in rev-vdW-DF2's simulation.", "gases_given_off_less_taken_up_per_nm2": {"H2(g)": 9.1, "CH3(g)": 4.0, "Pt(CH3)2(cod)(g)": -2.8, "C2H4(g)": 0.79, "CH4(g)": 0.012}, "left_on_each_nm2": {"CH2CCHCHCHCHCC*": 2.8}, "one_of_its_routes": "PtSi(s) + Pt(CH3)2(cod)(g) → Pt2Si(s) + CH2CCHCHCHCHCC* + 3 H2(g) + 2 CH3(g)", "steps": [{"step": "Pt(CH3)2(cod)(g) → Pt(CH3)2(cod)*", "values": "as above"}, {"step": "Pt(CH3)2(cod)* → Pt(CH3)(cod)* + CH3*, with no saddle by assumption", "values": "as above"}, {"step": "Pt(CH3)(cod)* → Pt(cod)* + CH3*", "values": "as above"}, {"step": "Pt(cod)* → Pt(cyclo[CH2CH2CHCHCH2CHCHCH])* + H*", "values": "as above"}, {"step": "Pt(cyclo[CH2CH2CHCHCH2CHCHCH])* → Pt* + cyclo[CH2CH2CHCHCH2CHCHCH]*", "values": "as above"}, {"step": "cyclo[CH2CH2CHCHCH2CHCHCH]* → cyclo[CH2CHCHCHCH2CHCHCH]* + H*", "values": "as above"}, {"step": "cyclo[CH2CHCHCHCH2CHCHCH]* → cyclo[CH2CHCHCHCHCHCHCH]* + H*", "values": "as above"}, {"step": "cyclo[CH2CHCHCHCHCHCHCH]* → cyclo[CCH2CHCHCHCHCHCH]* + H*", "values": "as above"}, {"step": "cyclo[CCH2CHCHCHCHCHCH]* → cyclo[CCH2CCHCHCHCHCH]* + H*", "values": "as above"}, {"step": "cyclo[CCH2CCHCHCHCHCH]* → cyclo[CCCH2CCHCHCHCH]* + H*", "values": "as above"}, {"step": "cyclo[CCCH2CCHCHCHCH]* → CH2CCHCHCHCHCC*", "values": "as above"}, {"step": "CH3* → CH3(g)", "times": "2", "values": "as above"}, {"step": "2 H* → H2*", "times": "3", "values": "as above"}, {"step": "H2* → H2(g)", "times": "3", "values": "as above"}, {"step": "Pt* → Pt(s)", "values": "as above"}, {"step": "2 PtSi(s) → Pt2Si(s) + Si*", "reaction_energy_eV": {"rev-vdW-DF2": 0.81, "r²SCAN+rVV10": 0.72, "optB88-vdW": 0.77, "RPBE": 0.7}}, {"step": "Pt(s) + Si* → PtSi(s)", "values": "as above"}]}, "by_thermodynamics": {"about": "Each reactant's most favourable overall reaction by itself or with the film, whatever its rate, among the calculated solids and this network's gases, by rev-vdW-DF2's free energy at 300 °C.", "Pt(CH3)2(cod)": {"reaction": "PtSi(s) + Pt(CH3)2(cod)(g) → Pt2Si(s) + 11/2 C(s) + 9/2 CH4(g)", "electronic energy, and free energy at 200, 300 and 400 °C with each gas at 1 bar, in eV": {"rev-vdW-DF2": [-5.23, -7.67, -8.12, -8.56], "r²SCAN+rVV10": [-5.54, -7.97, -8.42, -8.86], "optB88-vdW": [-5.32, -7.75, -8.21, -8.64], "RPBE": [-5.04, -7.47, -7.92, -8.36]}, "agreement": "The functionals agree on the sign at 300 °C, where they differ by up to 0.50 eV, or 6% of its mean size."}, "SiH3Cl": {"reaction": "SiH3Cl(g) → 3/4 Si(s) + 1/4 SiCl4(g) + 3/2 H2(g)", "electronic energy, and free energy at 200, 300 and 400 °C with each gas at 1 bar, in eV": {"rev-vdW-DF2": [-0.21, -0.53, -0.59, -0.65], "r²SCAN+rVV10": [-0.18, -0.5, -0.56, -0.62], "optB88-vdW": [-0.17, -0.5, -0.56, -0.62], "RPBE": [-0.01, -0.33, -0.39, -0.45]}, "agreement": "The functionals agree on the sign at 300 °C, where they differ by up to 0.20 eV, or 38% of its mean size."}}, "decomposition_in_the_gas": {"method": "Single points in Gaussian bases in our DFT code, on PBE0-D3(BJ) structures, for the single steps that a search with the learned potential OrbMol-v2 found likeliest. Saddles have transition-state theory's rates, and bonds that break without one a ceiling, from rejoining at every collision. The rates are for 10 Pa of the vapour in 100 Pa of N2, and are forward ones alone, so less is lost where the products rejoin. Surfaces, chains and routes of several steps aren't counted, and can be far faster. Against 5 measured rates of silanes' and aluminium alkyls' eliminations at high pressure, the rates were off by a mean factor of 18.1 in ωB97M-V, 19.8 in PBE0-D3(BJ) and 86.0 in r²SCAN-D4. As free-energy barriers, in ωB97M-V, 8 differences between them of over 0.2 eV (0.68 on average) were 29% off, and 100% had the right sign. So ωB97M-V missed our pass mark (tenfold, with differences under 50% off and 85% right in sign). No transition metal's rate was checked, nor the slowing at low pressure. These rates aren't in the simulation.", "Pt(CH3)2(cod)": {"fastest_at_400_°C": "Pt(CH3)2(cod) → Pt(CH3)2 + cod", "doubts": ["The total lacks Pt(CH3)2(cod) → Pt(cod) + C2H6, which has no rate but may be faster.", "A cyclic diene can pass its hydrogens to the metal and on to another ligand, or lose them as H2, in several steps, which the total lacks."], "log10 of a ceiling on the calculated channels' forward rate per second at 200, 300 and 400 °C": {"ωB97M-V": [-5.3, -0.9, 2.2], "PBE0-D3(BJ)": [-5.6, -1.1, 2.0], "r²SCAN-D4": [-6.0, -1.4, 1.7], "ωB97M(2)": [-8.2, -3.2, 0.2], "CCSD(T)": [-5.4, -0.9, 2.2]}}, "SiH3Cl": {"fastest_at_400_°C": "SiH3Cl → SiHCl + H2", "log10 of the calculated channels' forward rate per second at 200, 300 and 400 °C": {"ωB97M-V": [-16.1, -11.2, -7.7], "PBE0-D3(BJ)": [-14.9, -10.2, -6.9], "r²SCAN-D4": [-14.4, -9.8, -6.6], "ωB97M(2)": [-17.2, -12.1, -8.5], "CCSD(T)": [-16.5, -11.5, -8.0]}}}}, "simulated_growth": {"about": "Simulated every 25 °C. Growth is the metal's atoms a nm² in the last cycle, and counts from 0.15. It's unlimited, as in chemical vapour deposition, if it's over 30 or if a dose of the precursor by itself still deposits over a quarter as much after 200 to 1,900 s of it, on the shared steps, which lack any traps or routes that this cycle's add. That deposit may then still be changing, by tenfold or more. What one reactant deposits otherwise is named at about that share, and etching is a net loss of the metal. Such rates assume an endless supply of gas. Self-limited growth needn't be saturated, since the cycle may clear the residues that stop a reactant by itself. A window is where growth is self-limited, the metal's share of the deposit is within 9 at.% of the film's, the precursor doesn't go on depositing with its residues, and no foreign solid is named. One is named only if it's favoured at the end of every dose (in unlimited growth, of the precursor's), among the elements and the incomplete set of compounds, nearly all binary, that were calculated. The face also has to hold over one atom a nm² of each of its foreign elements, even if only in whole ligands, so a solid may be favoured within a window too. Of several, the one that gains most for each of its atoms is named, though another may be more stable. Where the cycles swing, and no solid passes that test in all of them, one that passes it in over half of them is named. All four functionals put every checked deposition from a halide, a carbonyl or RuO4 too far uphill, by about half of its enthalpy's mean size, so a lack of growth, or etching, may be false even where they agree.", "doubt": "Any metal from the precursor by itself grows at this compound face's rates, though it would soon cover the face, so such growth may be false. The precursor's carbon has no sink in the model's main runs, so any that stays shuts the face, and limits the growth by assumption. A lack of deposition by the precursor alone, or a window's upper end, is therefore no sign that it's stable. In the other limit, if its carbon can also become graphite with no barrier, which may be too easy, the precursor alone first goes on depositing at 550 °C in rev-vdW-DF2. Only bare C atoms and chains become graphite, so any other fragments can jam the face, and delay that by over 100 K. Near or below the simulated amounts of Si*, DFT's layers rebuild the face or react, so their saturation is unsure, and a real face may go on reacting.", "rev-vdW-DF2": {"outcomes": {"50 to 200 °C": "no growth of PtSi", "225 to 450 °C": "no growth of PtSi, with solid C favoured", "475 to 600 °C": "no growth of PtSi, with solid SiC favoured", "625 °C": "self-limited growth, with solid SiC favoured", "650 °C": "self-limited growth, with solid C favoured"}, "°C": [100, 150, 200, 250, 300, 350, 400], "Pt in a cycle": [0, 0, 0, 0, 0, 0, 0], "Si in a cycle": [0, 0, 0, 0, 0, 0, 0], "Pt from the precursor alone, with no sink for its carbon": [0.0066, 0, 0, 0.012, 0, 0, 0], "Pt from the precursor alone, if its residues can form solids, and its carbon graphite, with no barrier": [0.0066, 0, 0, 0.012, 0, 0, 0], "still_changing_in_the_last_cycle": "100, 200 and 250 °C", "where_the_layer_swings_from_cycle_to_cycle_so_that_the_last_ones'_mean_is_given": "625 to 650 °C", "C left in broken ligands by its first dose": [8.1, 10, 11, 11, 11, 17, 22], "at_400_°C_where_the_cycles_give_no_growth": {"left_on_each_nm2": {"Si*": 16, "CH2CCHCHCHCHCC*": 2.7, "CH2CCHCH*": 0.13, "CHCHCC*": 0.13}, "most_limiting_step": "None was found within a few cycles, but making CH2CCHC* → CH2C* + CHC* ten times faster both ways helps later. Over the last 20 of 200 more cycles the mean growth is 4.7e-06 with that haste, and 2.6e-06 without. No other step was followed so long."}}, "r²SCAN+rVV10": {"outcomes": {"50 to 250 °C": "no growth of PtSi", "275 to 650 °C": "no growth of PtSi, with solid SiC favoured"}, "°C": [100, 150, 200, 250, 300, 350, 400], "Pt in a cycle": [0.005, 0, 0.0074, 0, 0, 0, 0], "Si in a cycle": [0.005, 0, 0.0074, 0, 0, 0, 0], "Pt from the precursor alone, with no sink for its carbon": [0, 0, 0.006, 0, 0, 0, 0], "Pt from the precursor alone, if its residues can form solids, and its carbon graphite, with no barrier": [0, 0, 0.006, 0, 0, 0, 0], "C left in broken ligands by its first dose": [0.85, 9.7, 11, 11, 17, 23, 23], "at_400_°C_where_the_cycles_give_no_growth": {"left_on_each_nm2": {"Si*": 16, "CH2CCHCHCHCHCC*": 2.9}, "most_limiting_step": "The face is still slowly filling with C, of which the doses remove less than they bring."}}, "optB88-vdW": {"outcomes": {"50 to 200 °C": "no growth of PtSi", "225 to 400 °C": "no growth of PtSi, with solid C favoured", "425 to 575 °C": "no growth of PtSi, with solid SiC favoured", "600 to 625 °C": "self-limited growth, with solid SiC favoured", "650 °C": "unlimited growth, with solid C favoured"}, "°C": [100, 150, 200, 250, 300, 350, 400], "Pt in a cycle": [0, 0, 0, 0, 0, 0, 0], "Si in a cycle": [0, 0, 0, 0, 0, 0, 0], "Pt from the precursor alone, with no sink for its carbon": [0.012, 0, 0, 0.014, 0, 0, 0], "Pt from the precursor alone, if its residues can form solids, and its carbon graphite, with no barrier": [0.012, 0, 0, 0.014, 0, 0, 0], "still_changing_in_the_last_cycle": "250 and 600 °C", "C left in broken ligands by its first dose": [8.6, 10, 11, 11, 12, 19, 23], "at_400_°C_where_the_cycles_give_no_growth": {"left_on_each_nm2": {"Si*": 16, "CH2CCHCHCHCHCC*": 2.9}, "most_limiting_step": "The face is still slowly filling with C, of which the doses remove less than they bring."}}, "RPBE": {"outcomes": {"50 to 200 °C": "no growth of PtSi", "225 to 550 °C": "no growth of PtSi, with solid C favoured", "575 °C": "self-limited growth, with solid C favoured", "600 to 650 °C": "unlimited growth, with solid C favoured"}, "°C": [100, 150, 200, 250, 300, 350, 400], "Pt in a cycle": [0, 0, 0, 0, 0.0058, 0, 0], "Si in a cycle": [0, 0, 0, 0, 0.0058, 0, 0], "Pt from the precursor alone, with no sink for its carbon": [0, 0, 0.0071, 0, 0.008, 0, 0], "Pt from the precursor alone, if its residues can form solids, and its carbon graphite, with no barrier": [0, 0, 0.0071, 0, 0.008, 0, 0], "still_changing_in_the_last_cycle": "225 and 300 °C", "C left in broken ligands by its first dose": [0, 0, 0.035, 0.86, 4.3, 4.2, 4.2], "at_400_°C_where_the_cycles_give_no_growth": {"left_on_each_nm2": {"Si*": 10, "CH2CCHCHCHCHCC*": 2.5}, "most_limiting_step": "Pt(CH3)2(cod)* → Pt(CH3)2* + cod*, in the dose and purge of Pt(CH3)2(cod). Its barrier on the bare face is 0.67 eV. Made ten times faster both ways, it raises the growth a few cycles later from 4.1e-05 to 0.00039, the most of 21 tried that pile up no residue. Over the last 20 of 200 more cycles the mean growth is 0.00039 with that haste, and 3.9e-05 without."}}, "rev-vdW-DF2, if every adsorbate crowds every other": {"50 to 375 °C": "no growth of PtSi", "400 to 600 °C": "no growth of PtSi, with solid C favoured", "625 °C": "self-limited growth, off the film's composition, with solid C favoured", "650 °C": "no growth of PtSi"}, "rev-vdW-DF2, if a metal atom can join or leave the film with one halogen, as at a kink": {"50 to 200 °C": "no growth of PtSi", "225 to 450 °C": "no growth of PtSi, with solid C favoured", "475 to 600 °C": "no growth of PtSi, with solid SiC favoured", "625 °C": "self-limited growth, with solid SiC favoured", "650 °C": "self-limited growth, with solid C favoured"}}, "one_simulated_cycle": {"about": "The mean of the last 38 of the 100 cycles, which swing, of rev-vdW-DF2's simulation at 625 °C, on each nm². Only the largest amounts are given.", "doses": [{"dose": "Pt(CH3)2(cod)", "gases_given_off_less_taken_up": {"H2(g)": 1.5, "CH3(g)": 0.54, "Pt(CH3)2(cod)(g)": -0.54, "C2H2(g)": 0.26, "C2H4(g)": 0.26, "CH2CHCCH(g)": 0.0056}, "left_after_its_purge": {"Si*": 16, "CHCHCC*": 2.6, "CCHCC*": 1.7, "CH2CCHCHCHCHCC*": 0.19}, "change_in_solids": {"PtSi(s)": 0.45}}, {"dose": "SiH3Cl", "gases_given_off_less_taken_up": {"C2H2(g)": 1.9, "H2(g)": 1.5, "SiH3Cl(g)": -1.1, "SiCl2(g)": 0.53, "HCl(g)": 0.0088, "CH2CHCCH(g)": 0.005}, "left_after_its_purge": {"Si*": 16, "CCHCC*": 2.9, "CHCHCC*": 0.78}, "change_in_solids": {"PtSi(s)": 0.087}}]}, "simulated_window_up_to_400_°C": {"rev-vdW-DF2": "none", "r²SCAN+rVV10": "none", "optB88-vdW": "none", "RPBE": "none", "agreement": "No functional has one.", "rev-vdW-DF2, if every adsorbate crowds every other": "none", "rev-vdW-DF2, if a metal atom can join or leave the film with one halogen, as at a kink": "none"}}